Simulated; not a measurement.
{"formula": "Nb2O2(Se2O5)(SeO3)2", "space_group": "Pc", "property": "spin–orbit splittings at the band edges", "method": {"name": "r²SCAN with spin–orbit coupling", "program": "dft", "known_error": "In our tests on 11 semiconductors with no atom heavier than tellurium, r²SCAN's split-off energies were typically 5% under the measured ones (in Carrier and Wei, arXiv:cond-mat/0403409), while its gaps are usually too narrow, and its spin splittings have had only one test against measurement (Sakano et al., arXiv:1205.3005)."}, "notes": ["The bands, and so the gap, were made self-consistent with spin–orbit coupling, with no atom moved.", "Coordinates of k are in the reciprocal axes of the conventional cell.", "The remaining notes are on the crystal's structure and ground state.", "The gap in r²SCAN is typically 20 to 30% too narrow, by our tests."], "structure": {"cell": {"a": 11.461, "b": 6.724, "c": 7.59, "beta": 108.95}, "sites": [["Nb", "2a", 0, 0.0043, 0], ["Nb", "2a", 0.3496, 0.4932, 0.8893], ["Se", "2a", 0.0126, 0.4442, 0.7393], ["Se", "2a", 0.336, 0.0567, 0.1524], ["Se", "2a", 0.6613, 0.4824, 0.4333], ["Se", "2a", 0.6739, 0.0709, 0.7794], ["O", "2a", 0.0034, 0.0781, 0.2282], ["O", "2a", 0.011, 0.2871, 0.5592], ["O", "2a", 0.168, 0.4784, 0.8323], ["O", "2a", 0.1828, 0.0144, 0.0538], ["O", "2a", 0.3327, 0.2156, 0.3279], ["O", "2a", 0.3552, 0.4212, 0.6647], ["O", "2a", 0.3595, 0.2133, 0.9899], ["O", "2a", 0.5305, 0.4727, 0.5034], ["O", "2a", 0.5879, 0.0995, 0.3288], ["O", "2a", 0.6775, 0.246, 0.964], ["O", "2a", 0.7669, 0.4157, 0.626], ["O", "2a", 0.8205, 0.0212, 0.3891], ["O", "2a", 0.9921, 0.287, 0.9028]], "relaxed_in": "r²SCAN", "starting_structure": "a calculated one from the Materials Project"}, "values": {"r²SCAN_gap_without_the_coupling_eV": 2.82, "r²SCAN_gap_with_the_coupling_eV": 2.81, "valence_top_at": "zone-boundary point k = (0.5, 0.5, 0)", "conduction_bottom_at": "near k = (0.08, 0.5, 0)", "valence_spin_splitting_meV": 0, "valence_spin_splitting_coefficient_α_eV_Å": "under 0.05", "conduction_spin_splitting_meV": 6, "conduction_spin_splitting_coefficient_α_eV_Å": 0.07}, "ground_state": {"method": "r²SCAN", "program": "dft", "energy_above_hull_meV_per_atom": 0, "magnetic_order": "none"}, "notes_on_the_results": {"notes": ["Without the coupling, neither edge is a threefold level that lies clear of the other bands, so no split-off energy is given.", "Spins at the valence edge: the band's two branches lie within 1 meV of each other. Near the zone-boundary point k = (0.5, 0.5, 0) they have no splitting that is linear in k, or one with a coefficient under 0.05 eV Å. The fit gives about 0.009, which is too small to be resolved here.", "Spins at the conduction edge: the band's two branches lie 6.3 meV apart. The edge lies 0.048 Å⁻¹ from the zone-boundary point k = (0, 0.5, 0), where time reversal makes them meet, and under 1 meV lower than the band there. Near that point they part by 2αk, with a linear coefficient α of 0.07 eV Å roughly along [1 0 1], under 0.05 along [0 1 0], and next to nothing at right angles to both. The spins mix Rashba's pattern with Dresselhaus's. Their component along any one axis makes up at most 67% of their squared length, with each direction of k weighted by its splitting squared. Rashba's pattern makes up 76% of the spins' squared length, with the same weights."]}, "run_times": {"this_property": ["r²SCAN+SOC single point with band energies (38 atoms, 18 k-points, with a search for the band edges over many further k-points): 4.2 min on 16 vCPUs (AMD EPYC)."]}}